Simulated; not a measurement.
{"reaction": "Hf(NMe2)3(OH) → Hf(NMe2)3 + OH", "what": "Loss of OH from tris(dimethylamido)(hydroxo)hafnium as a radical, in the gas", "ligands": {"NMe2": "dimethylamido", "OH": "hydroxo"}, "about": "Each species is calculated as one uncharged molecule in vacuum, in its lowest form found, whatever its form in a real solid, liquid or vapour. Molecules are chosen to fill series, and some have never been made.", "series": ["Loss of OH from M(NMe2)3(OH) as a radical, in the gas", "Loss of X from Hf(NMe2)3X as a radical, in the gas", "Loss of OH from Hf(OH)Z3 as a radical, in the gas", "Loss of OH from Hf(OH)ₙ(NMe2)₄₋ₙ as a radical, in the gas"], "method": {"program": "The DFT code, in Gaussian basis sets, with all electrons and scalar relativity (X2C).", "structures": "Shapes, conformers and spins were searched with the learned potential OrbMol-v2. The lowest few of each spin were then relaxed in PBE0-D3(BJ), which also gave the harmonic vibrations. That used x2c-TZVPPall on C and H, and the energies' basis on other atoms.", "energies": "Single points on those structures, each with a search for lower electronic states, in x2c-TZVPPall (quadruple zeta from K on) with added diffuse functions, and with no counterpoise correction. Open shells are unrestricted, and so is a singlet where that lowers it. Each species has the spin that is lowest in ωB97M-V, which is the main method. ωB97M(2) is a double hybrid. Its second-order term can fail badly for a partly filled d shell, above all in the first row.", "CCSD(T)": "On restricted Hartree–Fock orbitals, in x2c-TZVPPall, plus MP2's change on going to x2c-QZVPPall with added diffuse functions. Hf to Hg instead have cc-pwCVTZ-PP and cc-pwCVQZ-PP, with core potentials. The valence is correlated, with any shells just under it, and the rest is frozen. It isn't extrapolated to a complete basis.", "thermal_terms": "An ideal gas at 1 bar, of rigid rotors with PBE0-D3(BJ)'s unscaled harmonic vibrations. The entropy of modes under about 100 cm⁻¹ is damped by Grimme's formula. Only one conformer counts, so entropies and free energies of floppy molecules are rough. All the methods share these terms, and the spin–orbit shift.", "charges_and_bond_orders": "Intrinsic charges and spin populations come from the DFT code's own form of intrinsic atomic orbitals, and bond orders are Wiberg–Mayer indices in similar orbitals.", "spin_orbit_coupling": "Its shift is that of self-consistent two-component PBE0, in a triple-zeta basis with spin–orbit core potentials on heavy atoms. A light degenerate radical has its first-order lowering instead, and a free F, Cl or Br atom has its hydride's shift plus that lowering (an atom's from the DFT code's built-in PBE atom)."}, "check_against_measurements": "This reaction counts as unchecked, as the check had too few cases like it. On 30 measured transition metals' bond enthalpies (nearly all to F, Cl or methyl, and none of them to Zr or Hf), ωB97M-V is off by a mean of 18 kJ/mol (4.8%), and passes the marks that were set beforehand.", "check_of_the_search": "Of 139 random reactions that were searched again, with 2.5 times the effort and other random starts, 0 of 263 species and 2 of 32 saddles came out over 4 kJ/mol lower. The largest fall in a barrier was 41 kJ/mol (13%). The reaction enthalpies moved by a mean of 0.1 kJ/mol (0.04%). That leaves out 1 whose repeat hadn't ended.", "products_less_reactants": {"enthalpy_at_298_K_kJ_per_mol": {"ωB97M-V": 558.2, "PBE0-D3(BJ)": 535.3, "r²SCAN-D4": 537.6, "ωB97M(2)": 556.0, "CCSD(T)": 557.6}, "agreement": "The 5 values agree on its sign. They span 23 kJ/mol, or 4% of ωB97M-V's.", "its_parts_kJ_per_mol": {"ωB97M-V electronic energy": 566.1, "spin–orbit shift": -0.9, "PBE0-D3(BJ) zero-point energy": -9.4, "heating to 298 K": 2.5}, "PBE0-D3(BJ)_entropy_at_298_K_J_per_mol_K": 132, "ωB97M-V_Gibbs_energy_at_1_bar_kJ_per_mol": {"298 K": 519, "500 K": 491, "700 K": 465}, "D3(BJ)_dispersion's_part_of_PBE0's_value_kJ_per_mol": 7.2}, "the_broken_bond_in_PBE0-D3(BJ)": {"ligand": "OH", "distances_Å": {"Hf–O": 1.945}, "bond_order": 0.96, "relaxed_force_constant_N_per_m": 287, "ligand's_intrinsic_charge_e": -0.42, "ligand's_Bader_charge_e": -0.7, "electronic_energy_to_part_the_unrelaxed_fragments_kJ_per_mol": 562, "their_relaxation_afterwards_kJ_per_mol": {"the rest": -19, "the ligand": -1}}, "ceilings_on_the_rate": {"method": "A rough ceiling, as no path was searched: the equilibrium constant, times the rate at which the two products would rejoin if every collision of hard spheres 5 Å across did so, and at most kT/h. A barrier to rejoining, a change of spin or the need to line up makes the real rate lower, perhaps by powers of ten. It's the forward rate alone, in the high-pressure limit, so a small molecule at a reactor's pressure can be far slower, and a surface far faster. The rates aren't checked against measurements, and an error of 10 kJ/mol changes one 8-fold at 300 °C. The methods share their entropies, whose error can be tenfold too, and isn't in the spread.", "200 °C": {"log10_of_the_rate_per_s": {"ωB97M-V": -44.7, "PBE0-D3(BJ)": -42.1, "r²SCAN-D4": -42.4, "ωB97M(2)": -44.4, "CCSD(T)": -44.6}, "spread_across_methods_in_powers_of_ten": 2.5, "in_ωB97M-V": {"set_by": "the products' parting", "ΔH_kJ_per_mol": 557, "log10_of_the_prefactor_of_exp(−ΔH/RT)_per_s": 16.8}}, "300 °C": {"log10_of_the_rate_per_s": {"ωB97M-V": -34.0, "PBE0-D3(BJ)": -31.9, "r²SCAN-D4": -32.1, "ωB97M(2)": -33.8, "CCSD(T)": -33.9}, "spread_across_methods_in_powers_of_ten": 2.1, "in_ωB97M-V": {"set_by": "the products' parting", "ΔH_kJ_per_mol": 556, "log10_of_the_prefactor_of_exp(−ΔH/RT)_per_s": 16.7}}, "400 °C": {"log10_of_the_rate_per_s": {"ωB97M-V": -26.4, "PBE0-D3(BJ)": -24.7, "r²SCAN-D4": -24.8, "ωB97M(2)": -26.3, "CCSD(T)": -26.4}, "spread_across_methods_in_powers_of_ten": 1.8, "in_ωB97M-V": {"set_by": "the products' parting", "ΔH_kJ_per_mol": 555, "log10_of_the_prefactor_of_exp(−ΔH/RT)_per_s": 16.6}}}, "species": [{"species": "Hf(NMe2)3(OH)", "name": "tris(dimethylamido)(hydroxo)hafnium", "formula": "C6H19HfN3O", "spin": "singlet", "starts_relaxed": {"by the learned potential": 32, "by DFT, until clearly higher": 2}, "in_PBE0-D3(BJ)": {"bonds_to_the_centre": [{"ligand": "NMe2", "count": 3, "distances_Å": {"Hf–N": 2.029}, "bond_order": 0.97, "relaxed_force_constant_N_per_m": 310, "ligand's_intrinsic_charge_e": -0.33}, {"ligand": "OH", "count": 1, "distances_Å": {"Hf–O": 1.945}, "bond_order": 0.96, "relaxed_force_constant_N_per_m": 287, "ligand's_intrinsic_charge_e": -0.42}], "angles_degrees": {"N–Hf–N": [106, 107, 108], "N–Hf–O": [111, 114]}, "centre's_charge_e": {"intrinsic": 1.44, "Bader": 2.51}, "dipole_moment_D": 0.73, "highest_filled_level_eV": -5.86, "orbital_gap_eV": 5.53, "zero_point_energy_kJ_per_mol": 671.5, "entropy_at_298_K_J_per_mol_K": 585, "strongest_harmonic_infrared_bands_[cm⁻¹,km/mol]": [[991, 384], [1292, 152], [2965, 686], [2998, 293], [4026, 160]], "atoms_Å": "Hf 0.000 0.000 0.000; C 2.378 0.902 1.611; N 1.035 1.252 1.215; C 0.592 2.480 1.823; H 2.690 -0.043 1.156; H 3.106 1.668 1.304; H 2.467 0.783 2.701; H 0.613 2.422 2.922; H -0.431 2.710 1.521; H 1.228 3.329 1.534; C -2.790 -0.034 1.165; N -1.967 0.499 0.106; C -2.717 1.335 -0.795; H -2.210 -0.686 1.826; H -3.627 -0.630 0.773; H -3.221 0.764 1.787; H -3.150 2.205 -0.277; H -2.077 1.710 -1.596; H -3.553 0.790 -1.258; C 1.541 1.397 -2.384; N 0.604 0.424 -1.889; C 0.042 -0.384 -2.945; H 1.068 2.088 -3.098; H 2.384 0.922 -2.908; H 1.946 1.989 -1.562; H -0.671 -1.115 -2.546; H -0.503 0.225 -3.681; H 0.813 -0.947 -3.491; O 0.277 -1.854 0.518; H 0.541 -2.751 0.349"}}, {"species": "Hf(NMe2)3", "name": "tris(dimethylamido)hafnium", "formula": "C6H18HfN3", "spin": "doublet", "⟨S²⟩_in_ωB97M-V": 0.752, "starts_relaxed": {"by the learned potential": 32, "by DFT, until clearly higher": 1}, "in_PBE0-D3(BJ)": {"bonds_to_the_centre": [{"ligand": "NMe2", "count": 3, "distances_Å": {"Hf–N": 2.024}, "bond_order": 1.01, "relaxed_force_constant_N_per_m": 302, "ligand's_intrinsic_charge_e": -0.33}], "angles_degrees": {"N–Hf–N": [120]}, "centre's_charge_e": {"intrinsic": 0.98, "Bader": 1.86}, "centre's_intrinsic_spin_population": 1.04, "dipole_moment_D": 0.32, "highest_filled_level_eV": -4.0, "orbital_gap_eV": 3.04, "zero_point_energy_kJ_per_mol": 639.5, "entropy_at_298_K_J_per_mol_K": 534, "strongest_harmonic_infrared_bands_[cm⁻¹,km/mol]": [[984, 354], [1293, 151], [2971, 678], [3010, 225], [3069, 131]], "atoms_Å": "Hf 0.000 0.000 0.000; C 2.575 1.302 -0.858; N 1.780 0.101 -0.957; C 2.414 -0.897 -1.779; H 2.723 1.781 -1.837; H 3.569 1.097 -0.437; H 2.100 2.036 -0.198; H 3.382 -1.215 -1.366; H 2.600 -0.523 -2.796; H 1.783 -1.784 -1.875; C -2.120 1.656 1.350; N -0.992 1.705 0.450; C -0.739 3.041 -0.024; H -1.969 2.306 2.224; H -3.052 1.972 0.860; H -2.275 0.643 1.735; H 0.094 3.054 -0.732; H -1.612 3.456 -0.546; H -0.493 3.728 0.798; C -0.179 -3.003 0.102; N -0.945 -1.782 0.170; C -2.350 -2.036 0.350; H 0.892 -2.793 0.006; H -0.301 -3.609 1.011; H -0.474 -3.627 -0.754; H -2.553 -2.567 1.292; H -2.920 -1.104 0.363; H -2.756 -2.652 -0.465"}}, {"species": "OH", "name": "hydroxyl radical", "formula": "HO", "smiles": "[OH]", "spin": "doublet", "⟨S²⟩_in_ωB97M-V": 0.753}], "run_times": ["search over shapes, conformers and spins, with the learned potential OrbMol-v2, 3 runs (2 to 30 atoms): 14 to 228 s each on 4 vCPUs (AMD EPYC, Intel Xeon).", "PBE0-D3(BJ) relaxations and vibrations, in the DFT code, 2 runs (28 to 30 atoms): 367 to 435 s each on 16 vCPUs (AMD EPYC).", "single points in four functionals, with PBE0's charges and bond orders, in the DFT code, 2 runs (28 to 30 atoms): 138 to 234 s each on 16 vCPUs (AMD EPYC).", "PBE0-D3(BJ) relaxations and vibrations, in the DFT code (2 atoms): 5 s on 4 vCPUs (AMD EPYC).", "single points in four functionals, with PBE0's charges and bond orders, in the DFT code (2 atoms): 8 s on 4 vCPUs (AMD EPYC).", "PBE0 single points without and with spin–orbit coupling, in the DFT code, 2 runs (28 to 30 atoms): 16 to 122 s each on 8 vCPUs (AMD EPYC).", "CCSD(T) in a triple-zeta basis, and MP2 in a quadruple-zeta one, in the DFT code (30 atoms): 64 s on one H200.", "CCSD(T) in a triple-zeta basis, and MP2 in a quadruple-zeta one, in the DFT code (28 atoms): 174 s on one H100.", "PBE0 single points without and with spin–orbit coupling, in the DFT code (2 atoms): 4 s on 4 vCPUs (AMD EPYC).", "CCSD(T) in a triple-zeta basis, and MP2 in a quadruple-zeta one, in the DFT code (2 atoms): 3 s on 4 vCPUs (AMD EPYC).", "PBE0-D3(BJ) single points of the two unrelaxed fragments, in the DFT code (28 atoms): 46 s on 8 vCPUs (AMD EPYC)."]}